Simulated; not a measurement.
{"formula": "Y3CoAl", "space_group": "C2/m", "property": "magnetic ground state among collinear orders", "method": {"name": "r²SCAN", "program": "dft", "known_error": "On metals of V to Ni other than oxides and halides in our tests, it told rightly whether a magnet has a net moment or is an antiferromagnet in 82 of 96, made strong magnets' net moments 14% too large on average, and gave moments to 13 of 22 that have no magnetic order. Its competing phases and elements may have used any of our builds. Put on one zero, their energies agreed within 0.13 meV per atom in nine of ten, but about one magnetic run in fifty ended in another state."}, "notes": ["The moments are spins alone, and a site's is that within a sphere whose radius is about 0.4 of its atom's shortest bond.", "A label such as Y1 counts that element's sites, in the structure's order.", "r²SCAN puts the magnetic metals Cr, Fe and Co too low in energy beside many of their compounds, so one that has been made can seem unstable, most of all where that element is among its competing phases.", "Plain r²SCAN's moments in the antiferromagnetic metals that we tested were about right where the measured ones are large, but 1 to 2 μB too high where those are about 2 μB or less. Plain r²SCAN also gives moments, small or large, to many metals that have no magnetic order."], "caution": "Some of these results are doubtful; see the notes after them.", "values": {"magnetic_order": "antiferromagnetic", "kind_of_order_is_decided_in_this_method": true, "net_moment_μB_per_formula_unit": 0.0, "site_moments_μB": {"Y1": [0.09, -0.09], "Y2": [0.06, -0.06], "Y3": [0.09, -0.09], "Co": [1.14, -1.14]}, "list_of_orders": [{"order": "the ground state's order (spins opposed in none of the Co–Co pairs at 2.30 Å, none at 4.04 Å, none at 5.12 Å and all at 7.91 Å)", "energy_meV_per_magnetic_atom": -14.3}, {"order": "spins opposed in none of the Co–Co pairs at 2.30 Å, none at 4.04 Å, all at 5.12 Å and none at 7.91 Å", "energy_meV_per_magnetic_atom": -12.1}, {"order": "spins opposed in none of the Co–Co pairs at 2.30 Å, none at 4.04 Å, all at 5.12 Å and all at 7.91 Å", "energy_meV_per_magnetic_atom": -2.7}, {"order": "parallel spins", "energy_meV_per_magnetic_atom": 0}, {"order": "spins opposed in all of the Co–Co pairs at 2.30 Å, all at 4.04 Å, none at 5.12 Å and none at 7.91 Å (0.8 μB on Co)", "energy_meV_per_magnetic_atom": 50}]}, "structure": {"cell": {"a": 10.072, "b": 6.352, "c": 8.623, "beta": 115.81}, "sites": [["Y", "4i", 0.0199, 0, 0.2276], ["Y", "4i", 0.2986, 0, 0.6702], ["Y", "4i", 0.3147, 0, 0.1333], ["Co", "4g", 0, 0.32, 0], ["Al", "4h", 0, 0.2944, 0.5]], "relaxed_in": "r²SCAN", "starting_structure": "a calculated one from the Alexandria database"}, "ground_state": {"method": "r²SCAN", "program": "dft", "energy_above_hull_meV_per_atom": 90}, "notes_on_the_results": {"notes": ["By their coarse meshes of k-points, the list's energies can be several meV off.", "Spins are parallel out to 7.43 Å, and opposed in all of the Co–Co pairs at 7.92 Å and in all at 8.48 Å. The spins form alternating (001) layers, 7.8 Å apart.", "This is the lowest state found from 11 collinear starts. The list's distances and energies, per Co, are from rougher runs with fewer k-points, on the structure relaxed from parallel spins. With the two compared states relaxed and with the full k-points, this state lies 16.7 meV per Co below parallel spins. The list leaves out further states, from +12.0 up."]}}